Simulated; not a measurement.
{"formula": "YCu4Sn", "space_group": "F-43m", "property": "Bader charges", "method": {"name": "r²SCAN, with Bader's analysis of the density", "program": "our DFT code", "known_error": "In our tests on over 100 crystals, our DFT code's and VASP's mean charges of an element differed by 0.01 e in the median, and by about 0.3 e at most, in perchlorates, where our DFT code's match a calculation with all the electrons."}, "notes": ["A Bader charge is not an oxidation state: in a salt it's usually smaller, and in an alloy it also counts how the atoms share the space.", "Our own script averages the atoms' charges, and gives any maximum of the density on a bond between two like atoms of a non-metal or metalloid to those atoms.", "Electrons between the atoms, as in an electride, count as an atom's unless the density has a maximum there.", "The values leave out spin–orbit coupling."], "structure": {"cell": {"a": 7.221}, "sites": [["Y", "4a", 0, 0, 0], ["Cu", "16e", 0.625, 0.625, 0.625], ["Sn", "4c", 0.25, 0.25, 0.25]], "relaxed_in": "r²SCAN", "starting_structure": "a calculated one from the Alexandria database"}, "values": {"mean_charges_e": {"Y": 1.61, "Cu": -0.33, "Sn": -0.28}, "mean_basin_volumes_Å3": {"Y": 14.5, "Cu": 14.3, "Sn": 22.6}}, "ground_state": {"method": "r²SCAN", "program": "our DFT code", "energy_above_hull_meV_per_atom": 142, "magnetic_order": "none"}, "run_times": {"this_property": ["Our DFT code, r²SCAN single point with Bader charges (6 atoms, 1,024 k-points): 14 s on 4 vCPUs (AMD EPYC)."]}}